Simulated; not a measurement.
{"property": "capture of carriers at a defect's level", "host": "Hf₀.₅Zr₀.₅O₂ in hafnia's polar orthorhombic form, with Hf and Zr in alternate (001) planes", "formula": "HfZrO4", "space_group": "Pc", "defect": "C on a site of O next to F on a site of O", "symbol": "C_O–F_O", "level": "(+3/+2)", "lies_on": "site 1 of O's 4 kinds (1 Hf and 2 Zr at a mean 2.11 Å in the crystal) and site 2 of O's 4 kinds (2 Hf and 1 Zr at a mean 2.11 Å in the crystal)", "method": "Every value is calculated by DFT, and not measured, in our plane-wave PAW DFT code. Each is under its method's name: the screened hybrid HSE06; DD-r²SCAN, which is r²SCAN with a share of 1/ε∞ = 0.205 of unscreened exact exchange; the middle-range hybrid HISS; or plain r²SCAN, whose gap is too narrow. The cell has 144 sites, on r²SCAN's lattice, with one mean-value k-point and smooth cutoffs centred on 510 eV (HSE06 and HISS) and 570 eV (DD-r²SCAN and r²SCAN). Each charge's start came from a search of many sites, shapes and spins in r²SCAN and HSE06, on an earlier build. HSE06 relaxed those starts. To find two states that a downhill path joins, one charge's structure is then given the other charge and relaxed. Each method relaxed both states at those spins, and followed each along the line through the minima, with closed shells kept unpolarised. Lower electronic states were searched for at both minima's structures, and not at the other points. The points take a looser SCF tolerance than the default, which moved a test's energy by under 0.2 meV. Where the carrier leaves its orbital on the defect, the difference of the two curves is extended as a straight line. Levels have Kumagai and Oba's correction (Phys. Rev. B 89, 195205), and count from that method's own band edges. The ions beyond the cell are added, as a second vibration that a point charge displaces, to the relaxation energies, Huang–Rhys factors, light, barriers and cross-sections. Cross-sections follow Alkauskas, Yan and Van de Walle (Phys. Rev. B 90, 075202), on each method's anharmonic curves. All take HSE06's electron–phonon coupling with the bands within 26 meV of the edge, uncorrected for the cell's charge, and a point charge's Sommerfeld factor at HSE06's harmonic mean mass. That analysis is by our own code. There is no spin–orbit coupling, dispersion term, vibrational entropy or narrowing of the gap by vibrations.", "lab_check": {"result": "This kind missed most of the marks that were set before it was compared with measurements. Only its levels passed. The figures are HSE06's, mostly for Si, Ge and GaN, and no gate oxide or silicon nitride was checked.", "levels": "Passed in HSE06 and DD-r²SCAN, and missed in the other two. 55 of 57 were found, and missed by 0.13 eV on average (10% of the gap), and by up to 0.67. DD-r²SCAN's missed by 0.13, HISS's by 0.18 and r²SCAN's by 0.28. Differences within a host missed by 0.14 eV, which is 90% of their mean size, though those over 0.2 eV had the right sign in 93% of pairs. The only three in oxides (Ga₂O₃ and ZnO) were all about 0.4 eV too shallow (34 to 71% of their depth). HSE06's gaps of GaN and AlN are 8% too narrow, and the other hybrids' 5 to 16% too wide. Oxides' gaps may be further off.", "relaxation_energies": "Missed. 20 were too large by 0.17 eV on average (53% of the measured mean), as an offset and not a factor, and the other hybrids' were larger still. In GaN about 0.07 eV of that comes from how the measured ones are defined. Changes within a host were good to 28%, and those over 0.1 eV had the right sign in 96% of pairs. Ten phonon energies were 37% too low, largely as they leave out the ions beyond the cell.", "light": "Missed. All 16 energies were too low, by 0.45 eV on average (17%; DD-r²SCAN's missed by 12% and HISS's by 11%) and by up to 1.3 in ZnO, though changes over 0.2 eV within a host all had the right sign. Ten widths in GaN were within 11% on average, but their order was unreliable.", "cross_sections": "Missed badly. 30 of 44 got a value. The 16 that release under three times their relaxation energy were off by a median factor of 10, and by up to 10⁵. The other 14 were off by a median factor of about 6,000, and by up to 10¹⁰ or more, nearly all too low, as were all 7 at attractive centres.", "barriers": "Missed. The cross-sections' own had a value for only 11, which missed by 0.02 eV on average, or as much as their size. Of the 16 classical barriers on the curves, 8 were under 0.1 eV, and the rest were 0.12 to 2.3 eV. So a high barrier or a small cross-section here doesn't show that the real capture is slow."}, "known_error": "A random sample, of 69 levels of 25 defects, was repeated in HSE06 in a cell about twice as large, at one k-point. In gaps over 2 eV the levels moved by 0.3% of the gap on average, the relaxation energies by 1.5% of their mean and the barriers by 5% of theirs. In narrower gaps those were 1.3%, 7% and 27%, the last mostly in a few cases. Cross-sections typically moved under twofold, but at worst by over 10⁵ (in Ge). By the later, fuller set of those repeats, about one in nine distances between the minima, and one in seven Huang–Rhys factors, moved by 10% or more. Searching 26 crossings in all coordinates changed their barriers by about 20% of their mean, and lowered 5 by over 0.1 eV. In a small cell, VASP's HSE06 repeated 172 sums of the two relaxation energies to 0.3% of their mean in the wider gaps, and to 0.5% in the narrower. In one more it ended in another electronic state, and was 55% higher. A barrier that rests on an extended curve is rough. Searching 61 defects again, with three times the random moves, found a lower state at 7 of their 183 stable charges (4%).", "definitions": "Q is the mass-weighted distance along the straight line from the higher charge's minimum (x = 0) to the lower's (x = 1). A charge's relaxation energy is its energy at the other's structure above its own minimum. Its phonon energy is from the cell's curvature along Q about that minimum, and its Huang–Rhys factor counts the phonons in its relaxation. A barrier on the curves is the least classical energy at which the two states meet, with the carrier at its band's edge. Tunnelling or a crossing off the line can make a real activation energy far lower, and a repulsive centre's field adds to it. Marcus's is (released − λ)²/4λ, for the mean relaxation energy λ, where the two are within twofold. A capture is inverted if it releases more than the final charge's relaxation energy. Light's energies are vertical ones, between the level and that band's edge. They're given where they lie in the gap and both charges keep the carrier on the defect, and don't show that it glows. A width is at half height, for a Gaussian. It takes one vibration along the line for all those in the cell, and so is narrower than they would give wherever soft and stiff ones both take part. A cross-section is for direct capture by many phonons alone, into one final structure, and is the coefficient over √(3kT/m), with the density-of-states mass. It leaves out capture through excited or hydrogen-like states, other vibrations, Auger capture and light, so a real one can be far larger. The carrier is taken to be in its band, though many oxides trap holes by themselves. A host's atom between the sites, with an empty site beside it, has sometimes just swung aside by about 1 Å, with its bonds whole. A small v is a vacancy.", "notes_with_values_in_HSE06_unless_they_name_another_method": ["In this host HSE06 traps a hole with no defect, about 0.35 eV from its band's edge. So a defect binds one only by as much as its level is deeper than that.", "Some of these results are doubtful; see the notes after them."], "band_gap_eV": {"HSE06": 5.62, "DD-r²SCAN": 6.33, "HISS": 6.49, "r²SCAN": 4.47}, "level_above_valence_band_eV": {"HSE06": 3.11, "DD-r²SCAN": 3.3, "HISS": 3.63, "r²SCAN": 2.15}, "distance_between_the_minima_u½Å": {"HSE06": 5.53, "DD-r²SCAN": 5.52, "HISS": 5.42, "r²SCAN": 5.62}, "longest_move_of_an_atom_Å": {"HSE06": 0.89, "DD-r²SCAN": 0.9, "HISS": 0.87, "r²SCAN": 0.93}, "part_of_each_relaxation_energy_from_ions_beyond_the_cell_eV": 0.29, "states": [{"charge": 3, "net_spin_μB": 0, "structure_in_HSE06": "One C lies between the sites, with 2 O at 1.47 to 1.49 Å, 1 Zr at 2.15 Å and 2 Hf at 2.18 to 2.70 Å. One F lies on a 3-fold site of O, with 2 Hf at 2.17 to 2.31 Å, 1 Zr at 2.33 Å and 5 O at 2.56 to 2.77 Å. A 3-fold site of O is empty, 1.46 Å from the C and 2.75 Å from the F. Those two atoms are 2.84 Å apart.", "relaxation_energy_eV": {"HSE06": 1.67, "DD-r²SCAN": 1.67, "HISS": 1.75, "r²SCAN": 1.51}, "phonon_energy_meV": {"HSE06": 63, "DD-r²SCAN": 63, "HISS": 67, "r²SCAN": 58}, "Huang_Rhys_factor": {"HSE06": 25.0, "DD-r²SCAN": 25.0, "HISS": 25.0, "r²SCAN": 24.0}}, {"charge": 2, "net_spin_μB": 1, "structure_in_HSE06": "One C lies 0.83 Å from a 3-fold site of O, with 1 O at 1.45 Å, 1 Zr at 2.10 Å and 1 Hf at 2.19 Å. One F lies on a 3-fold site of O, with 2 Hf at 2.16 to 2.28 Å, 1 Zr at 2.35 Å and 4 O at 2.54 to 2.74 Å. Those two atoms are 3.09 Å apart.", "relaxation_is_a_rough_one_from_an_extended_curve_in": "r²SCAN", "relaxation_energy_eV": {"HSE06": 2.37, "DD-r²SCAN": 2.59, "HISS": 2.65, "r²SCAN": 2.74}, "phonon_energy_meV": {"HSE06": 33, "DD-r²SCAN": 34, "HISS": 35, "r²SCAN": 32}, "Huang_Rhys_factor": {"HSE06": 67.0, "DD-r²SCAN": 72.0, "HISS": 71.0, "r²SCAN": 80.0}}], "electron_capture": {"reaction": "C_O–F_O(+3) + e⁻ → C_O–F_O(+2)", "centre": "attractive", "energy_released_eV": {"HSE06": 2.51, "DD-r²SCAN": 3.03, "HISS": 2.86, "r²SCAN": 2.32}, "barrier_rests_on_an_extended_curve_in": "DD-r²SCAN and r²SCAN", "barrier_on_the_curves_eV": {"HSE06": 0.02, "HISS": 0.03, "r²SCAN": 0.05}, "Marcus's_barrier_eV": {"HSE06": 0.03, "DD-r²SCAN": 0.1, "HISS": 0.05, "r²SCAN": 0.0}, "emitted_light_eV": {"HSE06": 0.14, "DD-r²SCAN": 0.44, "HISS": 0.21}, "absorbed_light_that_frees_the_carrier_eV": {"HSE06": 4.18, "DD-r²SCAN": 4.7, "HISS": 4.61, "r²SCAN": 3.83}, "doubts_on_the_cross_section": "A value over 2.4e-14 cm² passes what s-wave scattering allows at 300 K, so it only shows that the capture is very fast.", "direct_multiphonon_cross_section_at_300_K_cm²": {"HSE06": 8.1e-12, "DD-r²SCAN": 7.7e-13, "HISS": 5.3e-12, "r²SCAN": 2.1e-12}, "its_range_among_the_hybrids_in_decades": 1.0, "in_HSE06": {"coupling_eV_per_u½Å": 0.061, "coupling_taken_at": "C_O–F_O(+2)", "Sommerfeld_factor_at_300_K": 28.0, "coefficient_at_300_K_cm³_per_s": 7.1e-05, "cross_section_cm²": {"150 K": 1.6e-11, "450 K": 5.3e-12}, "its_activation_energy_near_300_K_eV": -0.03}}, "hole_capture": {"reaction": "C_O–F_O(+2) + h⁺ → C_O–F_O(+3)", "centre": "repulsive", "energy_released_eV": {"HSE06": 3.11, "DD-r²SCAN": 3.3, "HISS": 3.63, "r²SCAN": 2.15}, "barrier_on_the_curves_eV": {"HSE06": "not found, as the level stops moving", "DD-r²SCAN": "not found, as the level stops moving", "HISS": "not found, as the level stops moving"}, "Marcus's_barrier_eV": {"HSE06": 0.15, "DD-r²SCAN": 0.16, "HISS": 0.23, "r²SCAN": 0.0}, "emitted_light_eV": {"HSE06": 1.44, "DD-r²SCAN": 1.63, "HISS": 1.89, "r²SCAN": 0.64}, "its_width_at_0_K_eV": {"HSE06": 0.4, "DD-r²SCAN": 0.41, "HISS": 0.41, "r²SCAN": 0.4}, "absorbed_light_that_frees_the_carrier_eV": {"HSE06": 5.47, "DD-r²SCAN": 5.89, "HISS": 6.28}, "direct_multiphonon_cross_section_at_300_K_cm²": {"r²SCAN": 2e-19}, "in_HSE06": {"coupling_eV_per_u½Å": 0.02, "coupling_taken_at": "C_O–F_O(+3)", "Sommerfeld_factor_at_300_K": 0.00048}}, "agreement_between_methods": {"the_level_lies": {"in the gap's upper half": "HSE06, DD-r²SCAN and HISS", "in the gap's lower half": "r²SCAN"}, "the_electron's_capture_is": {"inverted": "HSE06, DD-r²SCAN and HISS", "not inverted": "r²SCAN"}, "the_hole's_capture_is": {"inverted": "HSE06, DD-r²SCAN, HISS and r²SCAN"}, "range_of_λ_among_the_hybrids_as_percent_of_its_mean": 9}, "atoms_in_HSE06": {"orbital_that_takes_the_carrier": "By Löwdin's projections at x = 0.5 and one k-point, which can make like atoms differ, it has 43% on C1 (mostly p), 18% on Zr1 (mostly d) and 12% on O1 (mostly p), and 1% on the half of the atoms that is furthest from the defect.", "bonds_and_near_distances_that_change_most_Å_from_+3_to_+2": ["O1–C1 1.467 → 2.674", "Hf3–C1 2.699 → 3.317", "Zr4–O1 2.439 → 2.102", "Hf2–O2 3.069 → 2.897", "Hf3–O2 2.229 → 2.392", "O3–Hf2 2.116 → 2.227"], "columns": "atom | place at x = 0, in Å from the defect's middle | move to x = 1, in Å | moments at x = 0 and 1, in μB | Bader charges likewise", "nearest_atoms": ["C1 | -1.10 0.38 0.26 | 0.24 -0.46 0.72 | 0.00 0.55 | -0.03 -0.53", "F1 | 1.15 -0.19 -1.37 | -0.01 0.03 0.01 | 0.00 0.00 | -0.83 -0.83", "O1 | -1.39 0.45 -1.18 | -0.10 -0.02 -0.39 | 0.00 0.03 | -1.25 -1.36", "O2 | -2.44 0.37 0.91 | 0.17 -0.09 0.14 | 0.00 0.10 | -1.26 -1.27", "Zr1 | -0.89 1.73 1.92 | 0.06 0.02 0.08 | 0.00 0.09 | 2.59 2.55", "Hf1 | 2.10 1.62 -0.66 | 0.00 0.01 0.00 | 0.00 0.01 | 2.81 2.80", "Hf2 | -0.68 -1.48 -0.79 | -0.07 0.16 -0.03 | 0.00 0.04 | 2.64 2.68", "Zr2 | 1.86 -1.24 1.90 | -0.08 0.02 -0.03 | 0.00 0.02 | 2.72 2.72", "Zr3 | 1.79 -1.25 -3.34 | -0.01 0.00 0.00 | 0.00 0.00 | 2.75 2.75", "O3 | 0.69 -2.37 0.56 | -0.02 -0.03 -0.04 | 0.00 0.01 | -1.40 -1.39", "O4 | 0.56 -2.59 -2.04 | -0.06 0.07 0.01 | 0.00 0.00 | -1.39 -1.39", "O5 | 2.47 0.48 1.06 | 0.00 0.01 0.02 | 0.00 0.00 | -1.37 -1.37", "O6 | 1.07 -0.08 3.47 | 0.06 -0.03 0.10 | 0.00 0.01 | -1.39 -1.39", "O7 | 3.74 0.51 -1.43 | -0.01 0.00 0.01 | 0.00 0.00 | -1.38 -1.38", "Hf3 | -3.29 1.60 -0.74 | 0.13 -0.06 -0.03 | 0.00 0.01 | 2.78 2.79", "Zr4 | -0.84 1.55 -3.29 | -0.05 -0.05 0.01 | 0.00 0.00 | 2.74 2.75"]}, "curves_in_HSE06": {"columns": "x | Q in u½Å | the cell's energy in eV above its own minimum, of C_O–F_O(+3) | of C_O–F_O(+2). Brackets mark a point that the curve leaves out, as one charge's electrons are changing their state there or before it, and a dash one that wasn't obtained.", "points": ["-0.31 | -1.73 | 2.673 | –", "-0.25 | -1.39 | 1.454 | –", "-0.18 | -1.00 | 0.624 | –", "-0.14 | -0.77 | 0.330 | (2.487)", "0.00 | 0.00 | 0.000 | 2.079", "0.12 | 0.69 | 0.134 | 1.945", "0.25 | 1.38 | 0.390 | 1.699", "0.38 | 2.08 | 0.641 | 1.305", "0.50 | 2.77 | 0.838 | 0.885", "0.62 | 3.46 | 0.981 | 0.519", "0.75 | 4.15 | 1.093 | 0.238", "0.88 | 4.84 | 1.214 | 0.061", "1.00 | 5.53 | 1.384 | 0.000", "1.19 | 6.59 | 1.816 | 0.149", "1.38 | 7.64 | 2.522 | 0.608", "1.57 | 8.71 | 3.543 | 1.404", "1.78 | 9.83 | (4.860) | 2.598"]}, "repeats": {"HSE06_in_96_sites_at_one_k_point": {"level_above_valence_band_eV": 3.17, "distance_u½Å": 5.53, "relaxation_energies_eV": [1.69, 2.34], "barriers_eV": {"electron": 0.03, "hole": "not found, as the level stops moving"}}}, "host_crystal": {"primitive_cell_Å": ["0.0000 5.0511 0.0000", "-0.0077 0.0000 5.0781", "5.2654 0.0000 -0.0080"], "supercell_matrix": [[-2, 1, -1], [1, -2, -1], [-1, -2, 1]], "nearest_image_Å": 12.5, "means_over_directions_in_r²SCAN": {"optical_permittivity": 4.88, "static_permittivity": 23.6, "mean_longitudinal_optical_phonon_meV": 83}, "masses_of_one_band_and_valley_in_HSE06": {"electron": {"density_of_states": 1.8, "harmonic_mean": 1.8}, "hole": {"density_of_states": 2.5, "harmonic_mean": 1.7}}}, "notes_on_the_results": {"notes_with_values_in_HSE06_unless_they_name_another_method": ["In C_O–F_O(+3), C has left its site.", "At the other charge's structure C_O–F_O(+3) has a lower electronic state than the one whose values are given: by 0.07 eV in HSE06 (net spin 0 μB), 0.18 eV in DD-r²SCAN (net spin 0 μB), 0.10 eV in HISS (net spin 0 μB) and 0.13 eV in r²SCAN (net spin 0 μB).", "This C_O–F_O(+2) lies 0.21 eV above the lowest that was found at that charge, and so is metastable. The level between the two charges' lowest states is at 2.90 eV from the valence band's edge.", "C_O–F_O(+2) is never the lowest charge (a negative U), by at least 0.02 eV: +3 and +1 are equal at 2.88 eV from the valence band's edge.", "In the search for starts this pair at +3 lay above its separated parts at every Fermi level, so there it isn't bound, and would last only while they can't move.", "In HSE06, DD-r²SCAN and HISS the level stops moving along the line before it reaches the valence band. An excited state, which an extended curve may follow, or other motions could still take it there, so this doesn't show that holes are captured slowly.", "In HSE06, DD-r²SCAN and HISS the carrier moves to other atoms on the way to the conduction band, and the curves follow it. Its first orbital might give a lower barrier.", "In HSE06, DD-r²SCAN, HISS and r²SCAN an atom moves by over 0.6 Å, so one straight vibration describes the change only roughly.", "In r²SCAN the curves leave out one or more points at or between the minima, from where the energy or slope breaks from their trend, so barriers beyond that are less sure."]}, "run_times": ["HSE06 relaxation and search for lower electronic states in our DFT code, 4 runs (144 atoms): 32 to 66 s each on one H100.", "HSE06 in our DFT code: both charges' relaxations, the points of both curves, and the searches for lower electronic states, 2 runs (96 to 144 atoms): 205 to 337 s each on one H100.", "HSE06 relaxation of the perfect supercell, and band edges in the primitive cell, in our DFT code, 2 runs (96 to 144 atoms): 12 to 24 s each on one H200.", "HSE06 electron–phonon couplings with the band edges in our DFT code (144 atoms): 146 s on one H100.", "DD-r²SCAN in our DFT code: both charges' relaxations, the points of both curves, and the searches for lower electronic states (144 atoms): 385 s on one H100.", "DD-r²SCAN relaxation of the perfect supercell, and band edges in the primitive cell, in our DFT code (144 atoms): 31 s on one H200.", "HISS in our DFT code: both charges' relaxations, the points of both curves, and the searches for lower electronic states (144 atoms): 383 s on one H100.", "HISS relaxation of the perfect supercell, and band edges in the primitive cell, in our DFT code (144 atoms): 34 s on one H200.", "r²SCAN in our DFT code: both charges' relaxations, the points of both curves, and the searches for lower electronic states (144 atoms): 1,598 s on 32 vCPUs (AMD EPYC 9755).", "r²SCAN relaxation of the perfect supercell, and band edges in the primitive cell, in our DFT code (144 atoms): 30 s on 32 vCPUs (AMD EPYC)."]}